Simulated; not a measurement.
{"formula": "YCrTiO6", "space_group": "Cc", "property": "effective masses", "method": {"name": "r²SCAN+U without spin–orbit coupling or phonons, as the bare bands' conductivity masses, averaged over each edge's carriers at 300 K", "program": "The DFT code and BoltzTraP2 26.3.1"}, "notes": ["A carrier's mass is the harmonic mean over directions.", "The distance to the next band is the least at one k-point, among the states within 0.1 eV of the edge.", "A density-of-states mass is that of one band with both spins which would hold as many carriers.", "The moments are held in their order, which a real crystal may have lost at 300 K. Another order, even of nearly the same energy, can halve or double a heavy mass.", "These masses can depend strongly on the U, and with the same U two codes differed by a quarter in one of our tests. Real carriers in such a crystal may hop as small polarons, which are left out.", "Coordinates of k are in the reciprocal axes of the conventional cell.", "The remaining notes are on the crystal's structure and ground state.", "r²SCAN+U can choose the wrong magnetic order, or give one to a crystal that really has none.", "With a U, an order of the d orbitals can distort a crystal far more than it really does."], "caution": "Some of these results are doubtful; see the notes after them.", "structure": {"cell": {"a": 5.006, "b": 8.667, "c": 9.716, "beta": 90.59}, "sites": [["Y", "4a", 0, 0.0046, 0], ["Cr", "4a", 0.0048, 0.3388, 0.2613], ["Ti", "4a", 0.0106, 0.326, 0.7272], ["O", "4a", 0.1518, 0.4982, 0.1383], ["O", "4a", 0.188, 0.1897, 0.1336], ["O", "4a", 0.2091, 0.1754, 0.6366], ["O", "4a", 0.3295, 0.3168, 0.354], ["O", "4a", 0.351, 0.3166, 0.8502], ["O", "4a", 0.386, 0.0101, 0.8541]], "relaxed_in": "r²SCAN+U (U = 1 eV on Cr and 1.4 eV on Ti)", "starting_structure": "a calculated one from the Open Quantum Materials Database"}, "values": {"electron_mass_mₑ": 13, "electron_masses_by_direction_mₑ": {"at 25° from [101]": 8.2, "along b": 16, "at 11° from [10−1]": 24}, "electron_density_of_states_mass_mₑ": 9.6, "effective_density_of_conduction_states_at_300_K_per_cm3": 7.5e+20, "conduction_bottom_at": "near k = (0.13, 1, −0.42)", "distance_to_the_next_conduction_band_of_its_spin_eV": 0.0, "distance_to_the_conduction_bottom_of_the_other_spin_eV": 1.05, "hole_mass_mₑ": 7.4, "hole_masses_by_direction_mₑ": {"at 12° from [10−1]": 5.4, "along b": 7.6, "at 24° from [101]": 11}, "hole_density_of_states_mass_mₑ": 5.1, "effective_density_of_valence_states_at_300_K_per_cm3": 2.9e+20, "valence_top_at": "near k = (0.6, 0, −0.42)", "distance_to_the_next_valence_band_of_its_spin_eV": 0.01, "distance_to_the_valence_top_of_the_other_spin_eV": 0.71}, "ground_state": {"method": "r²SCAN+U", "program": "dft", "energy_above_hull_meV_per_atom": 106, "magnetic_order": "ferromagnetic"}, "notes_on_the_results": {"notes": ["The gap of these bands, 0.77 eV, is well under HSE06's, 2.28, but HSE06 can overstate the gaps of such compounds, so either may be the nearer.", "The remaining notes are on the crystal's structure and ground state.", "The crystal's relaxation began in space group P-31c with 18 atoms in the primitive cell, and didn't keep that symmetry.", "In our tests on oxides of tetravalent or pentavalent Cr, so narrow a gap in r²SCAN with a U was typically a quarter of HSE06's. So it may be several times too narrow, though the only one that we could set against measurement was too wide."], "on_the_method": {"known_error": "We have no test on magnets or on bands as narrow as its electrons' and holes', whose masses depend strongly on the functional and the U, and whose real carriers often hop as small polarons."}}, "run_times": {"this_property": ["r²SCAN+U single point with band energies, 6 runs (18 atoms, 256 k-points, spin-polarised): from 35 s (bands at 2 k-points) to 84 s (bands at 320 k-points) on 16 vCPUs (AMD EPYC), summing to 5.9 min.", "BoltzTraP2, band interpolation and Boltzmann transport (18 atoms, 6 bands, 376 irreducible k-points): 8 s on 4 vCPUs (Intel Xeon).", "Together these used 95 vCPU-minutes."]}}